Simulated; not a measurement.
{"formula": "Ca3PtAl3Si2", "space_group": "P-62m", "property": "electric field gradients and quadrupole couplings", "method": {"name": "r²SCAN", "program": "our DFT code", "known_error": "In our tests on 74 crystals, 83 quadrupole couplings of various elements lay typically 10% from the measured ones, and within 25% four times in five, though small ones can be far off."}, "notes": ["The gradients are for atoms at rest. Vzz is the tensor's principal value of largest size. A coupling is the size of eQVzz/h, for the isotope's tabulated quadrupole moment Q (Stone, IAEA, INDC(NDS)-0833, 2021). The gradients are calculated with harder PAW data than usual, which can change the gradients at elements other than Pt by about a tenth.", "Spin–orbit coupling is left out, which can move the gradients at and beside Pt. In our tests it moved some heavy elements' by next to nothing, and Bi's in Bi₂Se₃ by over half.", "The gradient at Pt is what is left of large parts that cancel. In our repeats of gradients over 0.3 × 10²¹ V/m² that passed our other checks, our DFT code's and VASP's sizes differed by over a quarter at 3 of 36 sites of Pd and 12 of 55 of Pt."], "caution": "Some of these results are doubtful; see the notes after them.", "values": {"sites": {"Ca": {"Vzz_1e21_V_per_m2": -0.51, "asymmetry": 0.95, "isotope": "43Ca", "quadrupole_coupling_size_MHz": 0.504, "highest_NQR_line_MHz": 0.098}, "Al": {"Vzz_1e21_V_per_m2": -1.82, "asymmetry": 0.5, "isotope": "27Al", "quadrupole_coupling_size_MHz": 6.44, "highest_NQR_line_MHz": 1.85}, "Si": {"Vzz_1e21_V_per_m2": -5.03, "asymmetry": 0.0}}}, "structure": {"cell": {"a": 6.898, "c": 4.347}, "sites": [["Ca", "3f", 0.4261, 0, 0], ["Pt", "1a", 0, 0, 0], ["Al", "3g", 0.7665, 0, 0.5], ["Si", "2d", "1/3", "2/3", 0.5]], "relaxed_in": "r²SCAN", "starting_structure": "a calculated one from the Open Quantum Materials Database"}, "ground_state": {"method": "r²SCAN", "program": "our DFT code", "energy_above_hull_meV_per_atom": 18, "magnetic_order": "none"}, "notes_on_the_results": {"notes": ["At Pt, a coarser mesh of k-points changes the gradient by 18%.", "By Löwdin's projections, Pt's d orbitals hold 9.00 electrons, and dxy + dx²−y² − (dxz + dyz)/2 − dz² is +0.15, with z along the axis of Vzz. These counts move charge from anions to cations, so they compare only between sites with like neighbours, and to about 0.03 electron. A positive imbalance makes Vzz more positive, but uneven p orbitals, which aren't counted, often outweigh it.", "At Ca, Al and Si, a coarser mesh of k-points may change the gradient by up to a quarter, or by 0.04 × 10²¹ V/m² where it is small.", "Where the asymmetry is near 1, Vzz's sign and axis say little."]}, "run_times": {"this_property": ["Our DFT code, r²SCAN single point with electric field gradients (9 atoms, 2,736 k-points, 800 eV cutoff): 40 s on 16 vCPUs (AMD EPYC).", "Our DFT code, r²SCAN single point with electric field gradients (9 atoms, 1,215 k-points, 800 eV cutoff): 67 s on 4 vCPUs (AMD EPYC).", "Our DFT code, r²SCAN single point (9 atoms, 588 k-points): 16 s on 4 vCPUs (AMD EPYC).", "Together these used 16 vCPU-minutes."]}}